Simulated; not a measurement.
{"formula": "HfZrPd2Cu2Ga2", "space_group": "P-4m2", "property": "orbital make-up of the electronic states", "method": {"name": "r²SCAN, with Löwdin's projections of the states", "program": "our DFT code", "known_error": "In our tests on 61 crystals, our DFT code and VASP agreed within 0.05 eV on a centre and 1 point on a share nine times in ten, but another choice of orbitals often changes a share by 10 to 60% of itself, and typically moves a centre by 0.1 eV, or by 0.3 for an early metal's d and 0.7 for a metal's p."}, "notes": ["Our DFT code projects the states on free atoms' orbitals, made orthogonal by Löwdin's method, and our own script averages over energy, so counts and shares are approximate.", "A shell's centre is the mean energy of the middle 80% of its filled states, over all its element's atoms, and its marks are the means around their 10% and 90% points. Its count includes its share of the bonds, so a formally empty shell has one too.", "Energies are from the Fermi level, and states are counted down to −12 eV, or −17 for Hf 5d, Zr 4d, Ga 4s and Ga 4p. A shell may have gaps between its marks, so its centre is a mean and needn't be a level. Weight in a distant band can pull a mark far out, and the centre too.", "Densities of states are of both spins, and are converged to about 5%, except beside narrow peaks and in dips. Those at the Fermi level are averaged over about 0.1 eV, so beside a steep edge they take in its tail.", "The rest of the states lies in shells that aren't named, such as most elements' outer s, or in no orbital, as between the atoms. Most metals' empty p shells aren't projected on, so their neighbours' counts and shares take in part of that weight.", "These states are calculated without spin–orbit coupling, which would split Hf 5d."], "values": {"filled_shells": {"Hf 5d": {"electrons_per_atom": 3.1, "centre_eV": -2.84, "lower_mark_eV": -6.2, "upper_mark_eV": -0.4}, "Zr 4d": {"electrons_per_atom": 3.1, "centre_eV": -2.57, "lower_mark_eV": -5.8, "upper_mark_eV": -0.3}, "Pd 4d": {"electrons_per_atom": 9.2, "centre_eV": -3.85, "lower_mark_eV": -5.1, "upper_mark_eV": -2.2}, "Cu 3d": {"electrons_per_atom": 9.7, "centre_eV": -3.37, "lower_mark_eV": -4.3, "upper_mark_eV": -2.4}, "Ga 4s": {"electrons_per_atom": 1.2, "centre_eV": -7.1, "lower_mark_eV": -8.8, "upper_mark_eV": -2.3}, "Ga 4p": {"electrons_per_atom": 2.7, "centre_eV": -3.15, "lower_mark_eV": -5.9, "upper_mark_eV": -0.6}}, "states_at_the_fermi_level_per_eV_per_atom": 0.33, "mean_states_per_eV_per_atom_in_ranges_from_the_fermi_level": {"−1.5 to 0 eV": 0.56, "−0.3 to 0 eV": 0.49, "0 to 0.3 eV": 0.25, "0 to 1.5 eV": 0.27}, "shares_at_the_fermi_level_percent": {"Zr 4d": 27, "Hf 5d": 24, "Ga 4p": 18, "Pd 4d": 12, "Cu 3d": 10, "Ga 4s": 1, "the rest": 9}, "states_at_the_fermi_level_per_eV_per_atom_of_its_element": {"Hf 5d": 0.64, "Zr 4d": 0.71, "Pd 4d": 0.16, "Cu 3d": 0.13, "Ga 4s": 0.015, "Ga 4p": 0.24}}, "structure": {"cell": {"a": 4.429, "c": 6.344}, "sites": [["Hf", "1a", 0, 0, 0], ["Zr", "1c", 0.5, 0.5, 0.5], ["Pd", "2g", 0, 0.5, 0.2457], ["Cu", "2g", 0, 0.5, 0.7547], ["Ga", "1b", 0.5, 0.5, 0], ["Ga", "1d", 0, 0, 0.5]], "relaxed_in": "r²SCAN", "starting_structure": "a calculated one from the Open Quantum Materials Database"}, "ground_state": {"method": "r²SCAN", "program": "our DFT code", "energy_above_hull_meV_per_atom": 65, "magnetic_order": "none"}, "notes_on_the_results": {"notes": ["Within 1.5 eV of the Fermi level the density of states, per eV and atom and averaged over about 0.1 eV, is highest (0.69) at the lower end of that range. Within 1.5 eV of the Fermi level it is lowest (0.17) at +0.40 eV."]}, "run_times": {"this_property": ["Our DFT code, r²SCAN single point with density of states (8 atoms, 384 k-points, 2,475-point k-mesh for the density of states): 27 s on 16 vCPUs (AMD EPYC)."]}}